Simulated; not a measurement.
{"formula": "Ca2LaZn2Si2", "space_group": "R-3m", "property": "optical response and colour of a metal", "method": {"name": "r²SCAN+rVV10", "program": "dft", "known_error": "In our tests on 21 metals, its reflectance near 633 nm missed the measured one by 4 percentage points in the median, but by 19 to 28 in copper, TiN and AuAl₂, and in an earlier test by 38 in VN."}, "notes": ["The spectrum is that of independent particles, without local fields or spin–orbit coupling. The free electrons' damping isn't calculated, but taken as 0.1 eV. The transitions between bands are smeared by 0.1 eV, and their lifetimes, which would smooth peaks and dips, are left out.", "A reflectance is a flat surface's at normal incidence, and the colour is that of its mirror reflection in daylight. They and ε are means over polarisations. The film is free-standing and has that mean ε, and the sunlight is AM1.5G. The sphere is far smaller than the wavelength, and a value for a range is a mean over photon energy.", "Local fields would change ε most for light polarised perpendicular to its layers. r²SCAN+rVV10 misplaces the f levels of La, so the transitions from or to them are unreliable.", "The lowest plasmon is taken as the first energy at which ε₁ rises through zero with an ε₂ under 2, or under 5 if that zero is sharp. The strongest peak of energy loss can lie far higher. Over 8 eV ε₁ often grazes zero, so the plasmon can be many eV wide, and another zero could have counted. Its energy hasn't been tested against measurement."], "values": {"unscreened_plasma_energy_of_free_electrons_eV": 2.45, "least_unscreened_plasma_energy_over_polarisations_eV": 1.98, "polarisation_of_plasmon_and_onset": "across c", "lowest_plasmon_eV": 12.47, "interband_onset_eV": null, "reflectance_percent": {"450 nm": 43, "550 nm": 46, "633 nm": 48, "650 nm": 48}, "permittivity_at_633_nm": {"ε1": 2.8, "ε2": 15}, "interband_ε2": {"0.5 eV": 29, "0.75 eV": 30, "1 eV": 21, "1.25 eV": 16, "1.5 eV": 15, "2 eV": 15, "3 eV": 8.9, "5 eV": 7.7}, "colour_CIELAB": {"L*": 73, "a*": 1, "b*": 3, "C*": 3}, "sunlight_absorbed_by_an_opaque_piece_percent": 53, "daylight_through_a_10_nm_film_percent": 32, "width_of_hyperbolic_range_eV": 0.0, "absorption_of_a_small_sphere_in_water_um2_per_um3": {"400 to 700 nm": 20, "700 to 1350 nm": 7.1}, "mean_interband_ε2_from_800_to_2500_nm": 22}, "structure": {"cell": {"a": 4.162, "c": 35.574}, "sites": [["Ca", "6c", 0, 0, 0.119], ["La", "3a", 0, 0, 0], ["Zn", "6c", 0, 0, 0.3946], ["Si", "6c", 0, 0, 0.2724]], "relaxed_in": "r²SCAN+rVV10", "starting_structure": "a calculated one from the Alexandria database"}, "ground_state": {"method": "r²SCAN+rVV10", "program": "dft", "energy_above_hull_meV_per_atom": 53, "magnetic_order": "none"}, "notes_on_the_results": {"notes": ["The free electrons' plasma energy is 2.45 eV (2.7 across c and 2.0 along c). The plasmon is given for light polarised across c, where the crystal conducts best. That polarisation's ε₁ first rises through zero at 0.43 eV, but with an ε₂ of 39 that is too damped to count as a plasmon. The lowest zero that is sharp, or has little loss, is the plasmon at 12.47 eV.", "Up to 8 eV, the mean ε₂ of the transitions between bands has local peaks of 32 at 0.6 eV and 8.0 at 5.1 eV. For light polarised across c, the ε₂ of the transitions between bands is already over 1 at 0.3 eV, the lowest energy that is looked at, so no onset is given. A clear window, in which it stays under 1 just above the plasmon, is looked for only where the plasmon lies under 5 eV.", "At 633 nm, by axis, ε is 5.2 + 18i across c and −1.9 + 9.3i along c. Depending on the polarisation, it reflects 48% across c and 46% along c, a contrast of 3 points by the unrounded values.", "The absorption of a small sphere of it in water has no strong, clear peak between 0.5 and 5 eV, but rises to 57 μm² per μm³ by 5 eV. The sphere's plasmon needs ε₁ near −3.5 and a small ε₂.", "From 3.40 eV to 4.62 eV, ε₁ is negative for one polarisation and positive for another, and that is the widest of several such stretches. But to count as hyperbolic it has to be larger in size than ε₂ in both, and no such range is 0.05 eV wide. Within that stretch it comes nearest at 3.76 eV, where ε is −2.8 + 8.0i across c and 2.4 + 6.6i along c."]}, "run_times": {"this_property": ["r²SCAN+rVV10 single point with independent-particle optics (7 atoms, 432 k-points, 72 empty bands): 15 min on 4 vCPUs (AMD EPYC)."]}}